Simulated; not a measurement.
{"material": "amorphous P₀.₇Si₀.₃O₂.₃₅ on GaN", "family": "amorphous insulators on GaN and silicon carbide", "design": {"channel": "GaN", "host": "P", "guest": "Si", "share": 0.3, "nitrogen": 0}, "what": "one periodic stack of amorphous P₀.₇Si₀.₃O₂.₃₅ and GaN(0001), with two interfaces", "formula": "Ga120H18N120O89P24Si10", "method": "Quenched from the melt with the learned potential PET-MAD, and partly relaxed in r²SCAN with the channel's inner planes held. The barriers use this stack's line-up, HSE06 edges for the channel, and dielectric-dependent PBE0 edges for the vibrating glass. The channel is two mirrored halves, whose backs are capped with hydrogen and face each other across a gap.", "check_against_measurements": {"summary": "Barriers for holes were compared with 18 photoemission values from three groups, mostly of simple oxides on GaN. A change of insulator within one group's values was 0.63 eV off, against 1.03 eV for predicting no change, but among the metal oxides alone it was hardly better than predicting no change. Barriers for electrons failed the same check (1.6 eV off, no better than no change), and oxynitrides, the interface's own dipole and the other properties are unchecked.", "properties": {"barrier for holes": {"bar": "missed, with an error in a change of 0.63 eV, where 0.5 was allowed and predicting no change gives 1.03", "least_change_taken_as_resolved": "0.65 eV"}}, "failed": {"barrier for electrons": "an error in a change of 1.63 eV, against a bar of 0.50 and 1.60 for predicting no change"}}, "known_limit": "Against 12 measured cases on GaN and SiC, ten of this method's conduction edges were within about 0.8 eV, as often high as low. MgO's was about 3 eV too low, and that of an oxide of Al and Ti 1.5 eV too high. So a change in the barrier for electrons between insulators was no better than predicting none.", "caveats": ["By our own rule, a cell is partly crystallised if its cations' strongest Bragg peak is over half a perfect crystal's. Glassy ones have 0.15 to 0.4 of it, and some lie between.", "The hybrid's gaps of these glasses can miss those of real films by about 2 eV either way. Silica's is 9.9 eV against a measured 8.9 (Afanas'ev and Stesmans, 2000), and MgO's barriers on GaN are 2.3 eV for holes and 0.1 for electrons, against a measured 1.2 and 2.8 (Supardan and colleagues, 2019)."], "quench_ps": 13.8, "partly_crystallised": false, "strongest_bragg_peak_of_the_cations": 0.267, "barriers_ev": {"electrons": null, "holes": null}, "r2scan_gap_at_one_k_point_ev": 0.035, "largest_force_left_ev_angstrom": 0.091, "structure_from_learned_potential": {"lattice_angstrom": [[9.567, 5.524, 0.0], [-9.567, 5.524, 0.0], [0.0, 0.0, 50.522]], "sites_fractional": [["Ga", 0.0044, 0.5056, 0.5559], ["Ga", 0.1698, 0.8363, 0.5527], ["Ga", 0.0077, 0.005, 0.5555], ["Ga", 0.1688, 0.3398, 0.5529], ["Ga", 0.3422, 0.6726, 0.5546], ["Ga", 0.334, 0.1644, 0.5534], ["Ga", 0.4933, 0.4924, 0.5561], ["Ga", 0.6693, 0.8378, 0.5545], ["Ga", 0.4993, 0.0022, 0.5548], ["Ga", 0.6721, 0.3338, 0.5556], ["Ga", 0.8373, 0.6695, 0.5549], ["Ga", 0.8413, 0.1773, 0.5544], ["N", 0.1737, 0.6686, 0.5426], ["N", 0.3349, 0.0005, 0.5409], ["N", 0.1703, 0.1727, 0.5422], ["N", 0.3379, 0.5047, 0.542], ["N", 0.5047, 0.839, 0.542], ["N", 0.5044, 0.3327, 0.5436], ["N", 0.6643, 0.6639, 0.545], ["N", 0.8395, 0.006, 0.5443], ["N", 0.6691, 0.1669, 0.5428], ["N", 0.8352, 0.5011, 0.5428], ["N", 0.0007, 0.8375, 0.5417], ["N", 0.0054, 0.3419, 0.5414], ["Ga", 0.1675, 0.6662, 0.5038], ["Ga", 0.3337, 0.9998, 0.5029], ["Ga", 0.1669, 0.1671, 0.5035], ["Ga", 0.3343, 0.501, 0.5034], ["Ga", 0.5001, 0.8342, 0.5035], ["Ga", 0.5011, 0.3334, 0.504], ["Ga", 0.6662, 0.6657, 0.5045], ["Ga", 0.8346, 0.0012, 0.5042], ["Ga", 0.6666, 0.1665, 0.5039], ["Ga", 0.8338, 0.4998, 0.504], ["Ga", 0.9999, 0.8341, 0.5034], ["Ga", 0.0007, 0.335, 0.5032], ["N", 0.0, 0.5, 0.4913], ["N", 0.1667, 0.8333, 0.4913], ["N", 0.0, 0.0, 0.4913], ["N", 0.1667, 0.3333, 0.4913], ["N", 0.3333, 0.6667, 0.4913], ["N", 0.3333, 0.1667, 0.4913], ["N", 0.5, 0.5, 0.4913], ["N", 0.6667, 0.8333, 0.4913], ["N", 0.5, 0.0, 0.4913], ["N", 0.6667, 0.3333, 0.4913], ["N", 0.8333, 0.6667, 0.4913], ["N", 0.8333, 0.1667, 0.4913], ["Ga", 0.0, 0.5, 0.4525], ["Ga", 0.1667, 0.8333, 0.4525], ["Ga", 0.0, 0.0, 0.4525], ["Ga", 0.1667, 0.3333, 0.4525], ["Ga", 0.3333, 0.6667, 0.4525], ["Ga", 0.3333, 0.1667, 0.4525], ["Ga", 0.5, 0.5, 0.4525], ["Ga", 0.6667, 0.8333, 0.4525], ["Ga", 0.5, 0.0, 0.4525], ["Ga", 0.6667, 0.3333, 0.4525], ["Ga", 0.8333, 0.6667, 0.4525], ["Ga", 0.8333, 0.1667, 0.4525], ["N", 0.1667, 0.6667, 0.4399], ["N", 0.3333, 1.0, 0.4399], ["N", 0.1667, 0.1667, 0.4399], ["N", 0.3333, 0.5, 0.4399], ["N", 0.5, 0.8333, 0.4399], ["N", 0.5, 0.3333, 0.4399], ["N", 0.6667, 0.6667, 0.4399], ["N", 0.8333, 1.0, 0.4399], ["N", 0.6667, 0.1667, 0.4399], ["N", 0.8333, 0.5, 0.4399], ["N", 0.0, 0.8333, 0.4399], ["N", 1.0, 0.3333, 0.4399], ["Ga", 0.1667, 0.6667, 0.4011], ["Ga", 0.3333, 1.0, 0.4011], ["Ga", 0.1667, 0.1667, 0.4011], ["Ga", 0.3333, 0.5, 0.4011], ["Ga", 0.5, 0.8333, 0.4011], ["Ga", 0.5, 0.3333, 0.4011], ["Ga", 0.6667, 0.6667, 0.4011], ["Ga", 0.8333, 1.0, 0.4011], ["Ga", 0.6667, 0.1667, 0.4011], ["Ga", 0.8333, 0.5, 0.4011], ["Ga", 0.0, 0.8333, 0.4011], ["Ga", 1.0, 0.3333, 0.4011], ["N", 0.0, 0.5, 0.3885], ["N", 0.1667, 0.8333, 0.3885], ["N", 0.0, 0.0, 0.3885], ["N", 0.1667, 0.3333, 0.3885], ["N", 0.3333, 0.6667, 0.3885], ["N", 0.3333, 0.1667, 0.3885], ["N", 0.5, 0.5, 0.3885], ["N", 0.6667, 0.8333, 0.3885], ["N", 0.5, 0.0, 0.3885], ["N", 0.6667, 0.3333, 0.3885], ["N", 0.8333, 0.6667, 0.3885], ["N", 0.8333, 0.1667, 0.3885], ["Ga", 0.0, 0.5, 0.3497], ["Ga", 0.1667, 0.8333, 0.3497], ["Ga", 0.0, 0.0, 0.3497], ["Ga", 0.1667, 0.3333, 0.3497], ["Ga", 0.3333, 0.6667, 0.3497], ["Ga", 0.3333, 0.1667, 0.3497], ["Ga", 0.5, 0.5, 0.3497], ["Ga", 0.6667, 0.8333, 0.3497], ["Ga", 0.5, 0.0, 0.3497], ["Ga", 0.6667, 0.3333, 0.3497], ["Ga", 0.8333, 0.6667, 0.3497], ["Ga", 0.8333, 0.1667, 0.3497], ["N", 0.1667, 0.6667, 0.3371], ["N", 0.3333, 1.0, 0.3371], ["N", 0.1667, 0.1667, 0.3371], ["N", 0.3333, 0.5, 0.3371], ["N", 0.5, 0.8333, 0.3371], ["N", 0.5, 0.3333, 0.3371], ["N", 0.6667, 0.6667, 0.3371], ["N", 0.8333, 1.0, 0.3371], ["N", 0.6667, 0.1667, 0.3371], ["N", 0.8333, 0.5, 0.3371], ["N", 0.0, 0.8333, 0.3371], ["N", 1.0, 0.3333, 0.3371], ["H", 0.3333, 1.0, 0.3169], ["H", 0.1667, 0.1667, 0.3169], ["H", 0.3333, 0.5, 0.3169], ["H", 0.5, 0.8333, 0.3169], ["H", 0.6667, 0.6667, 0.3169], ["H", 0.6667, 0.1667, 0.3169], ["H", 0.8333, 0.5, 0.3169], ["H", 0.0, 0.8333, 0.3169], ["H", 1.0, 0.3333, 0.3169], ["Ga", 0.9993, 0.4986, 0.001], ["Ga", 0.1667, 0.8378, 0.0023], ["Ga", 0.0003, 0.9962, 0.0043], ["Ga", 0.1701, 0.3362, 0.9989], ["Ga", 0.3337, 0.6701, 0.0014], ["Ga", 0.3469, 0.163, 0.9985], ["Ga", 0.4977, 0.4959, 0.9996], ["Ga", 0.6558, 0.819, 0.9992], ["Ga", 0.503, 0.9975, 0.0058], ["Ga", 0.6733, 0.3379, 0.0005], ["Ga", 0.8326, 0.6664, 0.9999], ["Ga", 0.8293, 0.1635, 0.9996], ["N", 0.1646, 0.6684, 0.0124], ["N", 0.3343, 0.9987, 0.0146], ["N", 0.1732, 0.1661, 0.0093], ["N", 0.3332, 0.5005, 0.0125], ["N", 0.5016, 0.83, 0.015], ["N", 0.5031, 0.332, 0.0124], ["N", 0.6639, 0.6594, 0.0127], ["N", 0.8288, 0.9923, 0.0106], ["N", 0.6692, 0.1701, 0.0137], ["N", 0.8368, 0.5039, 0.0135], ["N", 0.998, 0.8311, 0.0142], ["N", 0.0009, 0.329, 0.0117], ["Ga", 0.1664, 0.6668, 0.0516], ["Ga", 0.333, 0.0004, 0.0526], ["Ga", 0.1692, 0.168, 0.0511], ["Ga", 0.3341, 0.5003, 0.0513], ["Ga", 0.5004, 0.8319, 0.0527], ["Ga", 0.5009, 0.3335, 0.0512], ["Ga", 0.6662, 0.6653, 0.0513], ["Ga", 0.831, 0.9985, 0.0513], ["Ga", 0.668, 0.1687, 0.0522], ["Ga", 0.8336, 0.5009, 0.0517], ["Ga", 0.999, 0.8315, 0.0526], ["Ga", 0.0003, 0.3327, 0.0511], ["N", 0.0, 0.5, 0.0641], ["N", 0.1667, 0.8333, 0.0641], ["N", 0.0, 0.0, 0.0641], ["N", 0.1667, 0.3333, 0.0641], ["N", 0.3333, 0.6667, 0.0641], ["N", 0.3333, 0.1667, 0.0641], ["N", 0.5, 0.5, 0.0641], ["N", 0.6667, 0.8333, 0.0641], ["N", 0.5, 0.0, 0.0641], ["N", 0.6667, 0.3333, 0.0641], ["N", 0.8333, 0.6667, 0.0641], ["N", 0.8333, 0.1667, 0.0641], ["Ga", 0.0, 0.5, 0.1028], ["Ga", 0.1667, 0.8333, 0.1028], ["Ga", 0.0, 0.0, 0.1028], ["Ga", 0.1667, 0.3333, 0.1028], ["Ga", 0.3333, 0.6667, 0.1028], ["Ga", 0.3333, 0.1667, 0.1028], ["Ga", 0.5, 0.5, 0.1028], ["Ga", 0.6667, 0.8333, 0.1028], ["Ga", 0.5, 0.0, 0.1028], ["Ga", 0.6667, 0.3333, 0.1028], ["Ga", 0.8333, 0.6667, 0.1028], ["Ga", 0.8333, 0.1667, 0.1028], ["N", 0.1667, 0.6667, 0.1155], ["N", 0.3333, 1.0, 0.1155], ["N", 0.1667, 0.1667, 0.1155], ["N", 0.3333, 0.5, 0.1155], ["N", 0.5, 0.8333, 0.1155], ["N", 0.5, 0.3333, 0.1155], ["N", 0.6667, 0.6667, 0.1155], ["N", 0.8333, 1.0, 0.1155], ["N", 0.6667, 0.1667, 0.1155], ["N", 0.8333, 0.5, 0.1155], ["N", 0.0, 0.8333, 0.1155], ["N", 1.0, 0.3333, 0.1155], ["Ga", 0.1667, 0.6667, 0.1542], ["Ga", 0.3333, 1.0, 0.1542], ["Ga", 0.1667, 0.1667, 0.1542], ["Ga", 0.3333, 0.5, 0.1542], ["Ga", 0.5, 0.8333, 0.1542], ["Ga", 0.5, 0.3333, 0.1542], ["Ga", 0.6667, 0.6667, 0.1542], ["Ga", 0.8333, 1.0, 0.1542], ["Ga", 0.6667, 0.1667, 0.1542], ["Ga", 0.8333, 0.5, 0.1542], ["Ga", 0.0, 0.8333, 0.1542], ["Ga", 1.0, 0.3333, 0.1542], ["N", 0.0, 0.5, 0.1669], ["N", 0.1667, 0.8333, 0.1669], ["N", 0.0, 0.0, 0.1669], ["N", 0.1667, 0.3333, 0.1669], ["N", 0.3333, 0.6667, 0.1669], ["N", 0.3333, 0.1667, 0.1669], ["N", 0.5, 0.5, 0.1669], ["N", 0.6667, 0.8333, 0.1669], ["N", 0.5, 0.0, 0.1669], ["N", 0.6667, 0.3333, 0.1669], ["N", 0.8333, 0.6667, 0.1669], ["N", 0.8333, 0.1667, 0.1669], ["Ga", 0.0, 0.5, 0.2056], ["Ga", 0.1667, 0.8333, 0.2056], ["Ga", 0.0, 0.0, 0.2056], ["Ga", 0.1667, 0.3333, 0.2056], ["Ga", 0.3333, 0.6667, 0.2056], ["Ga", 0.3333, 0.1667, 0.2056], ["Ga", 0.5, 0.5, 0.2056], ["Ga", 0.6667, 0.8333, 0.2056], ["Ga", 0.5, 0.0, 0.2056], ["Ga", 0.6667, 0.3333, 0.2056], ["Ga", 0.8333, 0.6667, 0.2056], ["Ga", 0.8333, 0.1667, 0.2056], ["N", 0.1667, 0.6667, 0.2183], ["N", 0.3333, 1.0, 0.2183], ["N", 0.1667, 0.1667, 0.2183], ["N", 0.3333, 0.5, 0.2183], ["N", 0.5, 0.8333, 0.2183], ["N", 0.5, 0.3333, 0.2183], ["N", 0.6667, 0.6667, 0.2183], ["N", 0.8333, 1.0, 0.2183], ["N", 0.6667, 0.1667, 0.2183], ["N", 0.8333, 0.5, 0.2183], ["N", 0.0, 0.8333, 0.2183], ["N", 1.0, 0.3333, 0.2183], ["H", 0.3333, 1.0, 0.2385], ["H", 0.1667, 0.1667, 0.2385], ["H", 0.3333, 0.5, 0.2385], ["H", 0.5, 0.8333, 0.2385], ["H", 0.6667, 0.6667, 0.2385], ["H", 0.6667, 0.1667, 0.2385], ["H", 0.8333, 0.5, 0.2385], ["H", 0.0, 0.8333, 0.2385], ["H", 1.0, 0.3333, 0.2385], ["O", 0.2931, 0.9757, 0.7988], ["O", 0.2012, 0.0683, 0.9285], ["O", 0.5075, 0.8621, 0.6276], ["O", 0.4653, 0.9966, 0.5901], ["O", 0.3916, 0.5635, 0.9342], ["O", 0.0648, 0.9706, 0.8024], ["Si", 0.692, 0.7392, 0.8273], ["P", 0.0106, 0.6889, 0.6006], ["O", 0.3818, 0.6968, 0.8714], ["O", 0.3251, 0.9421, 0.9341], ["O", 0.5693, 0.7284, 0.9673], ["O", 0.6961, 0.1203, 0.6176], ["O", 0.4433, 0.4172, 0.9647], ["O", 0.2706, 0.1485, 0.829], ["Si", 0.8404, 0.3496, 0.6639], ["O", 0.7571, 0.5571, 0.7623], ["P", 0.2887, 0.3733, 0.607], ["Si", 0.3843, 0.6528, 0.6987], ["O", 0.5056, 0.9752, 0.6818], ["O", 0.2665, 0.1747, 0.8789], ["O", 0.1743, 0.9847, 0.6292], ["O", 0.3155, 0.4696, 0.6312], ["O", 0.2011, 0.845, 0.6653], ["P", 0.3327, 0.4161, 0.9465], ["O", 0.7925, 0.139, 0.9648], ["O", 0.9983, 0.4862, 0.7144], ["O", 0.0398, 0.1427, 0.9068], ["Si", 0.876, 0.7334, 0.9342], ["P", 0.2312, 0.0676, 0.7989], ["O", 0.55, 0.7486, 0.8324], ["O", 0.8434, 0.4828, 0.678], ["O", 0.9298, 0.6769, 0.7134], ["O", 0.6873, 0.3183, 0.5927], ["P", 0.0749, 0.4121, 0.6998], ["O", 0.1747, 0.3697, 0.5897], ["O", 0.8497, 0.3668, 0.6311], ["Si", 0.7242, 0.6765, 0.7727], ["O", 0.8394, 0.7122, 0.9655], ["O", 0.5241, 0.4645, 0.6533], ["P", 0.0819, 0.7853, 0.8557], ["O", 0.3257, 0.6888, 0.9655], ["O", 0.9013, 0.9054, 0.9334], ["O", 0.6562, 0.8508, 0.5911], ["O", 0.4103, 0.5524, 0.7192], ["O", 0.4913, 0.9672, 0.97], ["O", 0.0107, 0.5552, 0.5918], ["O", 0.4977, 0.8208, 0.9268], ["O", 0.2745, 0.1748, 0.7782], ["P", 0.2364, 0.6436, 0.8556], ["O", 0.5553, 0.8017, 0.7024], ["O", 0.0594, 0.8022, 0.9281], ["O", 0.8736, 0.6811, 0.591], ["O", 0.225, 0.2257, 0.6209], ["O", 0.4352, 0.6342, 0.6675], ["O", 0.7688, 0.68, 0.9085], ["P", 0.4964, 0.899, 0.7103], ["O", 0.5858, 0.1219, 0.9314], ["Si", 0.753, 0.1591, 0.9355], ["Si", 0.8851, 0.0012, 0.9106], ["O", 0.148, 0.4955, 0.8514], ["O", 0.0372, 0.0456, 0.8544], ["O", 0.0414, 0.029, 0.5923], ["Si", 0.8159, 0.758, 0.8801], ["O", 0.5473, 0.4448, 0.7328], ["O", 0.3071, 0.3271, 0.9213], ["O", 0.8676, 0.5639, 0.9312], ["P", 0.4648, 0.5521, 0.6475], ["O", 0.786, 0.068, 0.9159], ["O", 0.838, 0.3271, 0.9281], ["O", 0.6636, 0.6374, 0.8028], ["O", 0.3254, 0.7526, 0.8322], ["O", 0.3012, 0.1144, 0.5887], ["O", 0.8844, 0.2662, 0.5881], ["O", 0.0325, 0.7318, 0.8294], ["O", 0.9278, 0.0853, 0.7851], ["O", 0.0226, 0.7075, 0.6305], ["O", 0.5535, 0.9554, 0.8561], ["O", 0.1943, 0.3605, 0.9616], ["P", 0.8519, 0.4441, 0.9476], ["O", 0.8248, 0.8897, 0.8195], ["P", 0.5306, 0.1205, 0.6725], ["O", 0.9814, 0.3521, 0.6732], ["O", 0.9696, 0.7693, 0.8762], ["P", 0.1787, 0.9314, 0.9401], ["P", 0.0871, 0.8491, 0.6518], ["O", 0.1617, 0.9317, 0.9701], ["P", 0.1795, 0.0777, 0.6071], ["O", 0.7177, 0.3765, 0.9647], ["P", 0.4733, 0.8106, 0.8481], ["P", 0.4617, 0.0516, 0.9503], ["P", 0.182, 0.0794, 0.8539], ["P", 0.5252, 0.7656, 0.6077], ["O", 0.5506, 0.9997, 0.7317], ["O", 0.825, 0.907, 0.8845], ["O", 0.1606, 0.7157, 0.8706], ["Si", 0.1975, 0.1788, 0.907], ["O", 0.7523, 0.4172, 0.7231], ["O", 0.6045, 0.2899, 0.7633], ["O", 0.6972, 0.2055, 0.6695], ["O", 0.9674, 0.8602, 0.6603], ["O", 0.5556, 0.6667, 0.6247], ["O", 0.2147, 0.5347, 0.69], ["O", 0.1402, 0.8155, 0.5886], ["P", 0.8872, 0.5329, 0.7078], ["P", 0.9201, 0.9575, 0.794], ["O", 0.6077, 0.6734, 0.7524], ["O", 0.4286, 0.1546, 0.9642], ["P", 0.6581, 0.4148, 0.7474], ["O", 0.4776, 0.0814, 0.6423], ["O", 0.9827, 0.4876, 0.9647], ["Si", 0.5259, 0.015, 0.6191], ["O", 0.4224, 0.4161, 0.5913], ["O", 0.0786, 0.3037, 0.7152], ["O", 0.394, 0.6811, 0.591], ["O", 0.3397, 0.7703, 0.7098], ["O", 0.8613, 0.8314, 0.7737], ["P", 0.4538, 0.7181, 0.9479], ["O", 0.4715, 0.1928, 0.6864], ["P", 0.4735, 0.5281, 0.7445], ["O", 0.7191, 0.6818, 0.855], ["O", 0.3803, 0.4639, 0.7669], ["O", 0.2007, 0.9456, 0.8592], ["P", 0.7799, 0.2719, 0.607]]}, "structure_after_r2scan": {"lattice_angstrom": [[9.567, 5.524, 0.0], [-9.567, 5.524, 0.0], [0.0, 0.0, 50.522]], "sites_fractional": [["Ga", 0.0019, 0.503, 0.5564], ["Ga", 0.1676, 0.8341, 0.5535], ["Ga", 0.0046, 0.003, 0.5555], ["Ga", 0.1659, 0.337, 0.5529], ["Ga", 0.3398, 0.6697, 0.5549], ["Ga", 0.3305, 0.1613, 0.5542], ["Ga", 0.4894, 0.4892, 0.5565], ["Ga", 0.6661, 0.8346, 0.5553], ["Ga", 0.4958, 0.9988, 0.5545], ["Ga", 0.6693, 0.3314, 0.5559], ["Ga", 0.8347, 0.667, 0.5551], ["Ga", 0.8377, 0.1746, 0.5551], ["N", 0.1714, 0.6664, 0.5428], ["N", 0.3316, 0.9984, 0.5409], ["N", 0.1681, 0.1704, 0.542], ["N", 0.3353, 0.5021, 0.5419], ["N", 0.5027, 0.836, 0.5419], ["N", 0.5011, 0.3297, 0.5438], ["N", 0.6617, 0.6614, 0.5451], ["N", 0.8358, 0.0034, 0.5445], ["N", 0.6663, 0.1645, 0.5428], ["N", 0.833, 0.4987, 0.5428], ["N", 0.9987, 0.8357, 0.5418], ["N", 0.0017, 0.339, 0.5417], ["Ga", 0.1673, 0.6661, 0.5041], ["Ga", 0.3331, 0.9996, 0.5031], ["Ga", 0.1668, 0.1669, 0.5036], ["Ga", 0.3341, 0.5008, 0.5036], ["Ga", 0.5, 0.8338, 0.5037], ["Ga", 0.5006, 0.333, 0.5044], ["Ga", 0.6657, 0.6654, 0.5048], ["Ga", 0.834, 0.0008, 0.5045], ["Ga", 0.6664, 0.1663, 0.5041], ["Ga", 0.8335, 0.4995, 0.5042], ["Ga", 0.9998, 0.8339, 0.5037], ["Ga", 0.0002, 0.3348, 0.5035], ["N", 0.0, 0.5, 0.4913], ["N", 0.1667, 0.8333, 0.4913], ["N", 0.0, 0.0, 0.4913], ["N", 0.1667, 0.3333, 0.4913], ["N", 0.3333, 0.6667, 0.4913], ["N", 0.3333, 0.1667, 0.4913], ["N", 0.5, 0.5, 0.4913], ["N", 0.6667, 0.8333, 0.4913], ["N", 0.5, 0.0, 0.4913], ["N", 0.6667, 0.3333, 0.4913], ["N", 0.8333, 0.6667, 0.4913], ["N", 0.8333, 0.1667, 0.4913], ["Ga", 0.0, 0.5, 0.4525], ["Ga", 0.1667, 0.8333, 0.4525], ["Ga", 0.0, 0.0, 0.4525], ["Ga", 0.1667, 0.3333, 0.4525], ["Ga", 0.3333, 0.6667, 0.4525], ["Ga", 0.3333, 0.1667, 0.4525], ["Ga", 0.5, 0.5, 0.4525], ["Ga", 0.6667, 0.8333, 0.4525], ["Ga", 0.5, 0.0, 0.4525], ["Ga", 0.6667, 0.3333, 0.4525], ["Ga", 0.8333, 0.6667, 0.4525], ["Ga", 0.8333, 0.1667, 0.4525], ["N", 0.1667, 0.6667, 0.4399], ["N", 0.3333, 1.0, 0.4399], ["N", 0.1667, 0.1667, 0.4399], ["N", 0.3333, 0.5, 0.4399], ["N", 0.5, 0.8333, 0.4399], ["N", 0.5, 0.3333, 0.4399], ["N", 0.6667, 0.6667, 0.4399], ["N", 0.8333, 1.0, 0.4399], ["N", 0.6667, 0.1667, 0.4399], ["N", 0.8333, 0.5, 0.4399], ["N", 0.0, 0.8333, 0.4399], ["N", 1.0, 0.3333, 0.4399], ["Ga", 0.1667, 0.6667, 0.4011], ["Ga", 0.3333, 1.0, 0.4011], ["Ga", 0.1667, 0.1667, 0.4011], ["Ga", 0.3333, 0.5, 0.4011], ["Ga", 0.5, 0.8333, 0.4011], ["Ga", 0.5, 0.3333, 0.4011], ["Ga", 0.6667, 0.6667, 0.4011], ["Ga", 0.8333, 1.0, 0.4011], ["Ga", 0.6667, 0.1667, 0.4011], ["Ga", 0.8333, 0.5, 0.4011], ["Ga", 0.0, 0.8333, 0.4011], ["Ga", 1.0, 0.3333, 0.4011], ["N", 0.0, 0.5, 0.3885], ["N", 0.1667, 0.8333, 0.3885], ["N", 0.0, 0.0, 0.3885], ["N", 0.1667, 0.3333, 0.3885], ["N", 0.3333, 0.6667, 0.3885], ["N", 0.3333, 0.1667, 0.3885], ["N", 0.5, 0.5, 0.3885], ["N", 0.6667, 0.8333, 0.3885], ["N", 0.5, 0.0, 0.3885], ["N", 0.6667, 0.3333, 0.3885], ["N", 0.8333, 0.6667, 0.3885], ["N", 0.8333, 0.1667, 0.3885], ["Ga", 0.0, 0.5, 0.3497], ["Ga", 0.1667, 0.8333, 0.3497], ["Ga", 0.0, 0.0, 0.3497], ["Ga", 0.1667, 0.3333, 0.3497], ["Ga", 0.3333, 0.6667, 0.3497], ["Ga", 0.3333, 0.1667, 0.3497], ["Ga", 0.5, 0.5, 0.3497], ["Ga", 0.6667, 0.8333, 0.3497], ["Ga", 0.5, 0.0, 0.3497], ["Ga", 0.6667, 0.3333, 0.3497], ["Ga", 0.8333, 0.6667, 0.3497], ["Ga", 0.8333, 0.1667, 0.3497], ["N", 0.1667, 0.6667, 0.3371], ["N", 0.3333, 1.0, 0.3371], ["N", 0.1667, 0.1667, 0.3371], ["N", 0.3333, 0.5, 0.3371], ["N", 0.5, 0.8333, 0.3371], ["N", 0.5, 0.3333, 0.3371], ["N", 0.6667, 0.6667, 0.3371], ["N", 0.8333, 1.0, 0.3371], ["N", 0.6667, 0.1667, 0.3371], ["N", 0.8333, 0.5, 0.3371], ["N", 0.0, 0.8333, 0.3371], ["N", 1.0, 0.3333, 0.3371], ["H", 0.3333, 1.0, 0.3169], ["H", 0.1667, 0.1667, 0.3169], ["H", 0.3333, 0.5, 0.3169], ["H", 0.5, 0.8333, 0.3169], ["H", 0.6667, 0.6667, 0.3169], ["H", 0.6667, 0.1667, 0.3169], ["H", 0.8333, 0.5, 0.3169], ["H", 0.0, 0.8333, 0.3169], ["H", 1.0, 0.3333, 0.3169], ["Ga", 0.9977, 0.5004, 0.0004], ["Ga", 0.1656, 0.8394, 0.0019], ["Ga", 0.9995, 0.9956, 0.0026], ["Ga", 0.1689, 0.3374, 0.9985], ["Ga", 0.3328, 0.6711, 0.0011], ["Ga", 0.345, 0.1646, 0.9983], ["Ga", 0.496, 0.4967, 0.9992], ["Ga", 0.6552, 0.8197, 0.9987], ["Ga", 0.5018, 0.999, 0.0052], ["Ga", 0.6719, 0.3392, 0.0004], ["Ga", 0.8314, 0.668, 0.9994], ["Ga", 0.8278, 0.1646, 0.9993], ["N", 0.1638, 0.6695, 0.0122], ["N", 0.3333, 0.0, 0.0144], ["N", 0.1716, 0.1671, 0.0093], ["N", 0.3321, 0.5016, 0.0124], ["N", 0.501, 0.8317, 0.0147], ["N", 0.502, 0.3333, 0.0123], ["N", 0.6624, 0.66, 0.0126], ["N", 0.8285, 0.9936, 0.0103], ["N", 0.6679, 0.1712, 0.0137], ["N", 0.8357, 0.5053, 0.0135], ["N", 0.9973, 0.8318, 0.0141], ["N", 0.9997, 0.3309, 0.0114], ["Ga", 0.1662, 0.6669, 0.0514], ["Ga", 0.3329, 0.0005, 0.0524], ["Ga", 0.1687, 0.1679, 0.0507], ["Ga", 0.3339, 0.5004, 0.0512], ["Ga", 0.5004, 0.8322, 0.0524], ["Ga", 0.5007, 0.3337, 0.0511], ["Ga", 0.666, 0.6653, 0.0511], ["Ga", 0.8312, 0.9986, 0.0509], ["Ga", 0.6676, 0.1687, 0.052], ["Ga", 0.8336, 0.5012, 0.0516], ["Ga", 0.9988, 0.8318, 0.0523], ["Ga", 0.0002, 0.333, 0.0508], ["N", 0.0, 0.5, 0.0641], ["N", 0.1667, 0.8333, 0.0641], ["N", 0.0, 0.0, 0.0641], ["N", 0.1667, 0.3333, 0.0641], ["N", 0.3333, 0.6667, 0.0641], ["N", 0.3333, 0.1667, 0.0641], ["N", 0.5, 0.5, 0.0641], ["N", 0.6667, 0.8333, 0.0641], ["N", 0.5, 0.0, 0.0641], ["N", 0.6667, 0.3333, 0.0641], ["N", 0.8333, 0.6667, 0.0641], ["N", 0.8333, 0.1667, 0.0641], ["Ga", 0.0, 0.5, 0.1028], ["Ga", 0.1667, 0.8333, 0.1028], ["Ga", 0.0, 0.0, 0.1028], ["Ga", 0.1667, 0.3333, 0.1028], ["Ga", 0.3333, 0.6667, 0.1028], ["Ga", 0.3333, 0.1667, 0.1028], ["Ga", 0.5, 0.5, 0.1028], ["Ga", 0.6667, 0.8333, 0.1028], ["Ga", 0.5, 0.0, 0.1028], ["Ga", 0.6667, 0.3333, 0.1028], ["Ga", 0.8333, 0.6667, 0.1028], ["Ga", 0.8333, 0.1667, 0.1028], ["N", 0.1667, 0.6667, 0.1155], ["N", 0.3333, 1.0, 0.1155], ["N", 0.1667, 0.1667, 0.1155], ["N", 0.3333, 0.5, 0.1155], ["N", 0.5, 0.8333, 0.1155], ["N", 0.5, 0.3333, 0.1155], ["N", 0.6667, 0.6667, 0.1155], ["N", 0.8333, 1.0, 0.1155], ["N", 0.6667, 0.1667, 0.1155], ["N", 0.8333, 0.5, 0.1155], ["N", 0.0, 0.8333, 0.1155], ["N", 1.0, 0.3333, 0.1155], ["Ga", 0.1667, 0.6667, 0.1542], ["Ga", 0.3333, 1.0, 0.1542], ["Ga", 0.1667, 0.1667, 0.1542], ["Ga", 0.3333, 0.5, 0.1542], ["Ga", 0.5, 0.8333, 0.1542], ["Ga", 0.5, 0.3333, 0.1542], ["Ga", 0.6667, 0.6667, 0.1542], ["Ga", 0.8333, 1.0, 0.1542], ["Ga", 0.6667, 0.1667, 0.1542], ["Ga", 0.8333, 0.5, 0.1542], ["Ga", 0.0, 0.8333, 0.1542], ["Ga", 1.0, 0.3333, 0.1542], ["N", 0.0, 0.5, 0.1669], ["N", 0.1667, 0.8333, 0.1669], ["N", 0.0, 0.0, 0.1669], ["N", 0.1667, 0.3333, 0.1669], ["N", 0.3333, 0.6667, 0.1669], ["N", 0.3333, 0.1667, 0.1669], ["N", 0.5, 0.5, 0.1669], ["N", 0.6667, 0.8333, 0.1669], ["N", 0.5, 0.0, 0.1669], ["N", 0.6667, 0.3333, 0.1669], ["N", 0.8333, 0.6667, 0.1669], ["N", 0.8333, 0.1667, 0.1669], ["Ga", 0.0, 0.5, 0.2056], ["Ga", 0.1667, 0.8333, 0.2056], ["Ga", 0.0, 0.0, 0.2056], ["Ga", 0.1667, 0.3333, 0.2056], ["Ga", 0.3333, 0.6667, 0.2056], ["Ga", 0.3333, 0.1667, 0.2056], ["Ga", 0.5, 0.5, 0.2056], ["Ga", 0.6667, 0.8333, 0.2056], ["Ga", 0.5, 0.0, 0.2056], ["Ga", 0.6667, 0.3333, 0.2056], ["Ga", 0.8333, 0.6667, 0.2056], ["Ga", 0.8333, 0.1667, 0.2056], ["N", 0.1667, 0.6667, 0.2183], ["N", 0.3333, 1.0, 0.2183], ["N", 0.1667, 0.1667, 0.2183], ["N", 0.3333, 0.5, 0.2183], ["N", 0.5, 0.8333, 0.2183], ["N", 0.5, 0.3333, 0.2183], ["N", 0.6667, 0.6667, 0.2183], ["N", 0.8333, 1.0, 0.2183], ["N", 0.6667, 0.1667, 0.2183], ["N", 0.8333, 0.5, 0.2183], ["N", 0.0, 0.8333, 0.2183], ["N", 1.0, 0.3333, 0.2183], ["H", 0.3333, 1.0, 0.2385], ["H", 0.1667, 0.1667, 0.2385], ["H", 0.3333, 0.5, 0.2385], ["H", 0.5, 0.8333, 0.2385], ["H", 0.6667, 0.6667, 0.2385], ["H", 0.6667, 0.1667, 0.2385], ["H", 0.8333, 0.5, 0.2385], ["H", 0.0, 0.8333, 0.2385], ["H", 1.0, 0.3333, 0.2385], ["O", 0.2597, 0.9609, 0.7998], ["O", 0.1933, 0.0711, 0.9286], ["O", 0.4939, 0.8511, 0.6274], ["O", 0.4504, 0.9809, 0.5893], ["O", 0.3894, 0.565, 0.9337], ["O", 0.0503, 0.9908, 0.8015], ["Si", 0.6763, 0.7469, 0.8273], ["P", 0.0039, 0.6813, 0.6011], ["O", 0.3727, 0.7265, 0.8712], ["O", 0.3188, 0.9457, 0.9334], ["O", 0.5655, 0.7268, 0.9673], ["O", 0.6782, 0.1071, 0.6164], ["O", 0.4384, 0.4179, 0.9646], ["O", 0.2597, 0.1514, 0.8286], ["Si", 0.8072, 0.3276, 0.6657], ["O", 0.7436, 0.5539, 0.7641], ["P", 0.2805, 0.368, 0.6071], ["Si", 0.3579, 0.6323, 0.7005], ["O", 0.4625, 0.9511, 0.6815], ["O", 0.2608, 0.1737, 0.8788], ["O", 0.1557, 0.9766, 0.6298], ["O", 0.3023, 0.4647, 0.6307], ["O", 0.1139, 0.8422, 0.6724], ["P", 0.3288, 0.4174, 0.9461], ["O", 0.7846, 0.1452, 0.9648], ["O", 0.9889, 0.5348, 0.7081], ["O", 0.0353, 0.1488, 0.907], ["Si", 0.8683, 0.7397, 0.9338], ["P", 0.2179, 0.0682, 0.7982], ["O", 0.5377, 0.7611, 0.8326], ["O", 0.7893, 0.4538, 0.6772], ["O", 0.8489, 0.6639, 0.7072], ["O", 0.6802, 0.3128, 0.5928], ["P", 0.0398, 0.4213, 0.7035], ["O", 0.1665, 0.3622, 0.5894], ["O", 0.8309, 0.3484, 0.6326], ["Si", 0.709, 0.6742, 0.7734], ["O", 0.8374, 0.7217, 0.9656], ["O", 0.5022, 0.4499, 0.654], ["P", 0.0605, 0.7855, 0.8541], ["O", 0.3231, 0.6887, 0.9652], ["O", 0.8961, 0.9121, 0.9333], ["O", 0.6498, 0.8395, 0.5919], ["O", 0.3929, 0.5353, 0.7201], ["O", 0.4825, 0.9677, 0.9695], ["O", 0.0041, 0.5472, 0.5923], ["O", 0.4974, 0.8239, 0.9271], ["O", 0.2732, 0.178, 0.7779], ["P", 0.223, 0.642, 0.8565], ["O", 0.524, 0.7877, 0.7039], ["O", 0.0522, 0.8054, 0.9276], ["O", 0.8684, 0.6746, 0.591], ["O", 0.2189, 0.2214, 0.621], ["O", 0.41, 0.6182, 0.6687], ["O", 0.7576, 0.6858, 0.9088], ["P", 0.4566, 0.8786, 0.7107], ["O", 0.579, 0.1246, 0.931], ["Si", 0.7474, 0.1653, 0.9353], ["Si", 0.8801, 0.0079, 0.9103], ["O", 0.1498, 0.4914, 0.858], ["O", 0.0296, 0.0537, 0.855], ["O", 0.0339, 0.029, 0.592], ["Si", 0.802, 0.7618, 0.88], ["O", 0.5316, 0.4323, 0.7352], ["O", 0.3032, 0.3282, 0.921], ["O", 0.8573, 0.5687, 0.9311], ["P", 0.4467, 0.5412, 0.6489], ["O", 0.7815, 0.0749, 0.9159], ["O", 0.8318, 0.3333, 0.928], ["O", 0.6451, 0.6412, 0.8033], ["O", 0.2966, 0.7295, 0.83], ["O", 0.29, 0.1039, 0.589], ["O", 0.8747, 0.2577, 0.589], ["O", 0.0022, 0.7375, 0.828], ["O", 0.8921, 0.0764, 0.782], ["O", 0.0169, 0.6999, 0.631], ["O", 0.5127, 0.9697, 0.8476], ["O", 0.1911, 0.3638, 0.9614], ["P", 0.8453, 0.4502, 0.9473], ["O", 0.8111, 0.8952, 0.8192], ["P", 0.5014, 0.0999, 0.6721], ["O", 0.9485, 0.3408, 0.6772], ["O", 0.9544, 0.7715, 0.876], ["P", 0.1718, 0.9339, 0.9396], ["P", 0.0304, 0.8379, 0.65], ["O", 0.1569, 0.9325, 0.9698], ["P", 0.1688, 0.072, 0.6075], ["O", 0.7123, 0.3819, 0.9648], ["P", 0.4492, 0.8204, 0.8445], ["P", 0.4549, 0.0536, 0.9499], ["P", 0.1722, 0.0811, 0.8533], ["P", 0.518, 0.7556, 0.6085], ["O", 0.5034, 0.9816, 0.7315], ["O", 0.8151, 0.9125, 0.8846], ["O", 0.1326, 0.7073, 0.8678], ["Si", 0.1918, 0.1808, 0.9064], ["O", 0.7432, 0.4131, 0.7253], ["O", 0.5988, 0.2855, 0.7657], ["O", 0.6687, 0.1764, 0.6693], ["O", 0.9016, 0.841, 0.6457], ["O", 0.5437, 0.6581, 0.6266], ["O", 0.1887, 0.5068, 0.692], ["O", 0.1339, 0.8078, 0.589], ["P", 0.8444, 0.5313, 0.7052], ["P", 0.9006, 0.96, 0.7929], ["O", 0.5927, 0.6661, 0.7524], ["O", 0.423, 0.1569, 0.9639], ["P", 0.6475, 0.4091, 0.7497], ["O", 0.4535, 0.0628, 0.6412], ["O", 0.9776, 0.4968, 0.9643], ["Si", 0.5086, 0.0017, 0.6186], ["O", 0.4139, 0.4096, 0.5912], ["O", 0.0142, 0.3291, 0.7256], ["O", 0.39, 0.6707, 0.5908], ["O", 0.3033, 0.745, 0.7098], ["O", 0.8479, 0.8274, 0.7741], ["P", 0.4512, 0.7186, 0.9477], ["O", 0.4483, 0.1817, 0.6843], ["P", 0.4585, 0.518, 0.7459], ["O", 0.7023, 0.689, 0.8551], ["O", 0.3661, 0.4597, 0.7685], ["O", 0.1844, 0.9432, 0.8581], ["P", 0.7673, 0.261, 0.6076]]}, "definitions": "The barrier for holes is the channel's valence edge less the insulator's, and that for electrons is the insulator's conduction edge less the channel's. By our own rule, the glass's valence edge passes over one filled level for every 20 anions, which in oxides usually puts it 0.2 to 0.7 eV under the highest, and with nitrogen can put it further. Its conduction edge passes over up to as many empty levels that are spread over fewer than ten atoms.", "notes_on_the_results": {"why_null": "Most of this design's stacks have no gap, so charge can cross their interfaces and pin the line-up. The mean barriers are left null, as are those of each stack with no gap."}, "run_times": ["r²SCAN and HSE06 on the channel's crystal (4 atoms): 11 s on 16 vCPUs (Intel Xeon).", "melt, quench and vibrations of the glass with PET-MAD, 6 runs (114 atoms): 2,326 to 2,442 s each on 4 vCPUs (AMD EPYC).", "r²SCAN relaxation of the glass in the DFT code, 5 runs (114 atoms): 423 to 877 s each on 16 vCPUs (AMD EPYC, Intel Xeon).", "levels of the glass in the DFT code, once with HSE06 and twice with dielectric-dependent PBE0, 5 runs (114 atoms): 280 to 1,039 s each on 16 vCPUs (AMD EPYC, Intel Xeon).", "r²SCAN relaxation of the glass in the DFT code, with no result: 3,830 s on 16 vCPUs (AMD EPYC).", "melt and quench of the insulator on the channel with PET-MAD, 10 runs (291 atoms): 1,271 to 1,742 s each on 16 vCPUs (AMD EPYC).", "r²SCAN relaxation of the stack in the DFT code, 10 runs (381 atoms): 767 to 1,424 s each on 16 vCPUs (Intel Xeon)."]}